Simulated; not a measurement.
{"step": "Cu(hfac)(cod)* → Cu(hfac)* + cod*", "covered_by": "H*, 25 in the cell, or 13.7 a nm²", "abbreviations": {"cod": "1,5-cyclooctadiene, C8H12", "hfac": "hexafluoroacetylacetonate, C5HO2F6"}, "face": "θ-CuAl₂(001)", "about": "Part of a network of reactions for the thermal atomic layer deposition of CuAl2 on itself. The slab was cut from the crystal at rev-vdW-DF2's lattice (a = 6.044, c = 4.870 Å), and is 7.1 Å thick, with its lowest 55% of atoms held and Al outermost. In rev-vdW-DF2 it had the lowest surface energy of 29 endings of 9 low-index faces that aren't polar, each in its smallest cell, at chemical potentials midway between those of the film's equilibria with its two neighbouring solids. In rev-vdW-DF2's tests of this slab with Cl, CO and an adatom, a finer k-mesh than the energies' moved an energy of adsorption by up to 0.07 eV (5.8%), a wider cell (where the site was the same) by 0.02 eV (1.8%), and more held layers by 0.10 eV (8.0%), where the percentages are of those energies' mean size. The film is taken to be this form of the crystal, though it may grow in another, or be amorphous.", "method": "Plane-wave PAW DFT in our DFT code. rev-vdW-DF2 made the structures and vibrations, from starts that learned potentials proposed, and r²SCAN+rVV10, optB88-vdW and RPBE are single points on those structures. optB88-vdW is close kin to rev-vdW-DF2, so their agreement shows little. RPBE has no dispersion, so it binds large fragments too weakly, to the slab and to each other. A star marks what is adsorbed. Energies are electronic, with no zero-point energy unless they say so. PET-MAD ran with D3 dispersion. The slab is Al80Cu30, with its lowest 60 atoms held, in a cell of 1.83 nm² by 27.5 Å, with a dipole correction. Its k-mesh is 2×2 shifted for structures and 3×3 for energies, which are extrapolated from a Gaussian smearing of 0.2 eV. Each energy had a search for lower electronic states. rev-vdW-DF2's also tested for a magnet, and the other methods have spin only where it found one. In a bond or a structure the slab's atoms are marked (s) and the layer's (l), and z is from the slab's highest atom under the layer alone. Atoms count as bonded within 1.22 times the sum of their covalent radii plus 0.1 Å, and hollows of different stacking aren't told apart. Wavenumbers are with the slab held still, so by the reduced mass the stretch of a bond to one of its atoms is too low, by up to about half where that atom is much the lighter. The layer is held still too, so the stretch of a heavy atom's bond to one of its light atoms can be several times too low. The layer's copies are spectators, and whatever the equation names is added to them. Every structure has that same count, which stay whole on the slab but are arranged anew, and its energy is taken against the layer alone, as its own search arranged it, which needn't be the lowest way. What is added can squeeze the spectators into the rest of a small cell, which can cost more than on a wide face at this coverage. Only a metal atom that is added, bare or in a complex, may bond to spectators, and not if one of its ligands is their like. Any other bond to one counts as another species, and so as another step. Whether such a layer would form, or last at a process's temperature, isn't tested here. Each reactant and product is at its lowest found, in a cell of its own with the whole layer. But Cu(hfac)(cod)* was sought by landing the free molecule, so a lower form may lie behind a barrier. A path may pass through such a form, and the values still count from the given one.", "the_layer_alone_in_rev-vdW-DF2": {"copies_by_their_bonds": {"H to 2 Al": 12, "H to 1 Al": 11, "H to 1 Al and 1 Cu": 2}, "copies_under_a_slab_atom": 1, "it_rebuilds_the_face": "It moves atoms of the slab by up to about 1.4 Å."}, "search": "The learned potential PET-MAD began 32 scans, tried tops in 64 further arrangements of the spectators, and refined the lowest. DFT tried 3 of its lowest paths, and a lower one may exist. Moves between sites, of the spectators too, are taken to be faster than the step.", "known_errors": ["Against 15 barriers of small molecules on Ru, Rh, Ir and NiAl, derived from measurements (three are those of functionals that match molecular beams, one of them RPBE), the mean absolute error was 0.41 eV (46% of the mean size) in rev-vdW-DF2, 0.50 (55%) in r²SCAN+rVV10, 0.35 (39%) in optB88-vdW and 0.16 (18%) in RPBE. On average rev-vdW-DF2 put the 7 from the gas 0.56 eV (77%) too low, the 5 splittings on the surface 0.29 eV (31%) too low and the 3 recombinations 0.28 eV (22%) too high. In rev-vdW-DF2, 29 differences between them of over 0.2 eV (0.87 on average) were 58% off, and 86% had the right sign. So rev-vdW-DF2 missed our pass mark (0.2 eV and 25%, with differences under 50% off and 85% right in sign). RPBE met it. Trends between faces are barely tested. No measured case had a halogen, a precursor or a large ligand, or was on Mo or a silicide.", "In all 26 whole reactions that were checked against tabulated enthalpies (of metal halides, carbonyls and RuO₄), all four methods put the way from the gaseous precursor to the film too far uphill, by a mean 1.6 to 1.9 eV a molecule (47% to 57% of the mean size). Their spread doesn't show this error, and how it's shared among the steps is unknown.", "That check is of clean faces. Among spectators only two values were checked, water's binding among O on Ru and CO's barrier to burning among O on Rh (with 0.44 of a layer, against the measured 0.5), and the mean absolute error was 0.18 eV (20% of the mean size) in rev-vdW-DF2, 0.33 (37%) in r²SCAN+rVV10, 0.18 (21%) in optB88-vdW and 0.27 (30%) in RPBE. These are too few for a pass.", "A lower arrangement may exist. A fragment that is no step's reactant has seldom had such a start.", "Of 161 random states and tops on covered faces, a search twice as long from another seed found one lower by over 0.1 eV for 29 (18%), by 1.12 eV at most, and only a higher one for 25. It found one for 1 of the 2 that had none.", "In 14 random cases with no spin in the narrower cells, VASP's r²SCAN+rVV10 gave the saddles' heights over their two ends within 0.008 eV of this program's on average (1.0% of their mean size), and 0.04 eV at worst."], "outcome": "On the lowest proposed path DFT couldn't converge this step's saddle, so the barrier is only an estimate, which may be too high or too low. The top is no stationary point: DFT relaxed it with its reacting coordinates held where PET-MAD's path was highest, and with springs on any other bond within the adsorbate that was about to part. ", "top_above_the_free_molecule_eV": {"clean": {"r²SCAN+rVV10": -2.39, "optB88-vdW": -2.69, "RPBE": -0.22}}, "in_rev-vdW-DF2": {"apart": {"Cu(hfac)(cod)*": "Cu to 1 Al; O to 1 Al (×2); C to 1 Al; Cu to a spectator's H"}, "at_the_top": {"bonds_to_the_slab_Å": {"Cu1–Al(s)": [2.55, 2.71], "O22–Al(s)": [1.79], "C23–Al(s)": [2.12], "O27–Al(s)": [1.76]}, "own_bonds_Å": {"Cu1–C2": 2.21, "Cu1–C4": 2.24, "C2–C4": 1.38, "C4–C6": 1.52, "C6–C9": 1.54, "C9–C12": 1.5, "C12–C14": 1.34, "C14–C16": 1.5, "C2–C19": 1.5, "C16–C19": 1.53, "Cu1–O22": 2.11, "O22–C23": 1.46, "C23–C24": 1.49, "C24–C26": 1.35, "C26–O27": 1.33, "C26–C28": 1.51, "C28–F29": 1.38, "C28–F30": 1.35, "C28–F31": 1.35, "C23–C32": 1.54, "C32–F33": 1.36, "C32–F34": 1.36, "C32–F35": 1.36}, "bader_charge_e": -1.9, "bader_charges_e": {"Cu1": 0.4, "C2": -0.11, "C4": -0.1, "C6": 0.05, "C9": 0.04, "C12": -0.04, "C14": -0.04, "C16": 0.06, "C19": 0.05, "O22": -1.28, "C23": -0.04, "C24": -0.03, "C26": 0.62, "O27": -1.35, "C28": 1.71, "F29": -0.63, "F30": -0.63, "F31": -0.63, "C32": 1.68, "F33": -0.65, "F34": -0.64, "F35": -0.63}, "work_function_eV": {"the_layer_alone": 5.19, "with_it": 4.86}, "wavenumbers_cm-1": "46i 28 46 49 55 56 62 65 85 89 92 100 112 117 129 147 162 168 192 207 223 233 251 265 274 292 301 307 324 353 361 426 456 472 486 500 517 520 557 606 620 637 659 671 689 711 714 718 757 780 806 810 830 839 876 902 928 960 980 992 998 1005 1009 1036 1052 1061 1084 1094 1126 1136 1145 1157 1180 1198 1229 1248 1254 1265 1302 1311 1340 1351 1360 1376 1391 1402 1410 1433 1469 1552 1634 1671 2908 2911 2945 2949 2960 2978 2986 2997 3010 3015 3030 3058 3105", "to_the_nearest_spectators_Å": ["Cu1–H(l) 1.63", "H10–H(l) 2.05", "H5–H(l) 2.08"]}}, "notes": ["Cu(hfac)(cod)* is bound differently on the clean face (Cu to 1 Al; O to 1 Al; C to 1 Al; O to 2 Al), so the two faces' values are of unlike states.", "Past the top further bonds part, to give Cu* + cod* + hfac*, so the path doesn't end at the equation's products."], "doubts": ["The barrier to getting through the layer from the gas has no estimate here, and may be what limits this step.", "Some of these results are doubtful; see the notes after them."], "notes_on_the_results": {"doubts": ["Cu(hfac)(cod)*, with the layer, moves an atom of the slab by about 1.35 Å, so it doesn't simply lie on the face as that was cut.", "In rev-vdW-DF2 1 of 7 starts of Cu(hfac)(cod)* didn't stay as they were. The lowest of those became Cu(cod)* + hfac*, 0.52 eV above the given state, which may be short-lived.", "On PET-MAD 17 of 112 starts of Cu(hfac)(cod)* broke up, so it may split where it reaches the slab, as most of those starts put it in a ready hole in the layer. Its state is only the lowest that stayed whole.", "In rev-vdW-DF2 4 of 5 starts of Cu(hfac)(cod)* on the clean face didn't stay as they were. The lowest of those became Cu(cod)* + hfac*, 0.62 eV below the given state, which may be short-lived.", "On PET-MAD 19 of 112 starts of Cu(hfac)(cod)* on the clean face broke up, so it may split as it lands. Its state is only the lowest that stayed whole."]}, "run_times": ["a search for a fragment's layers with the learned potential PET-MAD (153 atoms): 3,264 s on 16 vCPUs (AMD EPYC).", "anneals by molecular dynamics, and relaxations with a learned potential, and not DFT (135 atoms): 103 s on one shared H100.", "relaxations with a learned potential, and not DFT (135 atoms): 2 s on one shared H100.", "rev-vdW-DF2 relaxation of a slab in our DFT code, 5 runs (135 atoms): 84 to 272 s each on 16 vCPUs (AMD EPYC, Intel Xeon).", "rev-vdW-DF2 single point on a slab in our DFT code, with a search for lower electronic states, 4 runs (135 to 170 atoms): 34 to 522 s each on 16 vCPUs (AMD EPYC, Intel Xeon).", "a search for a fragment's poses with the learned potential PET-MAD (145 atoms): 3,083 s on 16 vCPUs (AMD EPYC).", "a search for a step's saddles with the learned potential PET-MAD, 2 runs (145 to 170 atoms): 2,809 to 6,104 s each on 16 vCPUs (AMD EPYC, Intel Xeon).", "a search for a fragment's poses among spectators with the learned potential PET-MAD (170 atoms): 3,930 s on 16 vCPUs (AMD EPYC).", "rev-vdW-DF2 search for a saddle and its ends in our DFT code, with the learned potential PET-MAD choosing the steps (170 atoms): 3,228 s on 16 vCPUs (AMD EPYC).", "r²SCAN+rVV10 single point on a slab in our DFT code, with a search for lower electronic states, 2 runs (135 to 170 atoms): 271 to 520 s each on 16 vCPUs (Intel Xeon).", "optB88-vdW single point on a slab in our DFT code, with a search for lower electronic states, 2 runs (135 to 170 atoms): 200 to 224 s each on 16 vCPUs (Intel Xeon).", "RPBE single point on a slab in our DFT code, with a search for lower electronic states, 2 runs (135 to 170 atoms): 71 to 73 s each on 16 vCPUs (AMD EPYC).", "rev-vdW-DF2 force constants of an adsorbate by finite differences in our DFT code, 6 runs (170 atoms): 835 to 1,791 s each on 16 vCPUs (AMD EPYC, Intel Xeon)."]}